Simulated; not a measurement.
{"formula": "Nd2Cu2Cd", "space_group": "Cmmm", "property": "shifts of the vibrations at Γ with pressure", "method": {"name": "harmonic modes at Γ, from force constants by perturbation theory in r²SCAN, in cells with 2% less and more volume, with the shape and atoms relaxed", "program": "Our DFT code, with our own scripts for the modes and their slopes", "known_error": "In our only test on a metal, Sb, the slope was nearly twice the measured one, while in 14 insulators without moments, half of 62 measured slopes, all under 10 cm⁻¹ per GPa, were met within 0.4."}, "notes": ["A Grüneisen parameter is −d ln ν/d ln V, and a slope is that times the frequency over the bulk modulus, both at zero pressure and 0 K.", "In our tests, two codes' Grüneisen parameters differed by up to 0.15 for lines above 170 cm⁻¹, and mostly by up to 0.4 for those from 90 to 150, and none under 90 was compared. For a line near 90 cm⁻¹ that pressure softens fast, they were −5.9 and −4.4.", "In our tests on 20 non-magnetic metals in r²SCAN, 1.5 times the k-points along each axis changed the highest line's Grüneisen parameter by 3% or less in 18, and by 10 and 14% in the other two.", "The k-points can move a metal's low modes far: in our tests a denser mesh raised one by half in one metal, and made a large imaginary one real in another.", "Our tests of these vibrations against measurement had no crystal with a partly filled 4f shell in the core.", "The remaining notes are on the crystal's structure and ground state.", "Nd is calculated as trivalent, with its 4f electrons held in the core, so their moment and levels are left out. Its PAW file is pslibrary's, regenerated with an added f projector that was set by agreement with VASP."], "caution": "Some of these results are doubtful; see the notes after them.", "structure": {"cell": {"a": 4.236, "b": 14.485, "c": 3.739}, "sites": [["Nd", "4i", 0, 0.1326, 0], ["Cu", "4j", 0, 0.2969, 0.5], ["Cd", "2c", 0.5, 0, 0.5]], "relaxed_in": "r²SCAN", "starting_structure": "a calculated one from the Materials Project"}, "values": {"highest_mode_slope_cm-1_per_GPa": 3.3, "highest_mode_gruneisen_parameter": 1.08, "least_gruneisen_parameter_of_modes_from_50_cm-1": 1.08, "modes": [{"frequency_cm-1": 68, "symmetry": "B1g", "allowed_in": "Raman", "gruneisen_parameter": 1.4, "slope_cm-1_per_GPa": 1.6, "kinetic_energy_and_motion": "Nd 96%"}, {"frequency_cm-1": 68, "symmetry": "B3g", "allowed_in": "Raman", "gruneisen_parameter": 2.2, "slope_cm-1_per_GPa": 2.5, "kinetic_energy_and_motion": "Nd 95%"}, {"frequency_cm-1": 86, "symmetry": "B1u", "allowed_in": "infrared", "gruneisen_parameter": 1.7, "slope_cm-1_per_GPa": 2.4, "kinetic_energy_and_motion": "Cd 78%"}, {"frequency_cm-1": 88, "symmetry": "B3u", "allowed_in": "infrared", "gruneisen_parameter": 2.0, "slope_cm-1_per_GPa": 2.9, "kinetic_energy_and_motion": "Cd 78%"}, {"frequency_cm-1": 96, "symmetry": "Ag", "allowed_in": "Raman", "gruneisen_parameter": 1.1, "slope_cm-1_per_GPa": 1.7, "kinetic_energy_and_motion": "Nd 92%"}, {"frequency_cm-1": 101, "symmetry": "B2u", "allowed_in": "infrared", "gruneisen_parameter": 2.6, "slope_cm-1_per_GPa": 4.4, "kinetic_energy_and_motion": "Cd 78%, Nd 18%"}, {"frequency_cm-1": 134, "symmetry": "B3g", "allowed_in": "Raman", "gruneisen_parameter": 1.3, "slope_cm-1_per_GPa": 2.9, "kinetic_energy_and_motion": "Cu 95%"}, {"frequency_cm-1": 134, "symmetry": "B3u", "allowed_in": "infrared", "gruneisen_parameter": 1.6, "slope_cm-1_per_GPa": 3.6, "kinetic_energy_and_motion": "Cu 65%, Nd 34%"}, {"frequency_cm-1": 135, "symmetry": "B2u", "allowed_in": "infrared", "gruneisen_parameter": 1.6, "slope_cm-1_per_GPa": 3.6, "kinetic_energy_and_motion": "Cu 72%, Nd 27%"}, {"frequency_cm-1": 137, "symmetry": "B1u", "allowed_in": "infrared", "gruneisen_parameter": 1.6, "slope_cm-1_per_GPa": 3.7, "kinetic_energy_and_motion": "Cu 65%, Nd 34%"}, {"frequency_cm-1": 143, "symmetry": "Ag", "allowed_in": "Raman", "gruneisen_parameter": 1.3, "slope_cm-1_per_GPa": 3.1, "kinetic_energy_and_motion": "Cu 92%"}, {"frequency_cm-1": 185, "symmetry": "B1g", "allowed_in": "Raman", "gruneisen_parameter": 1.08, "slope_cm-1_per_GPa": 3.3, "kinetic_energy_and_motion": "Cu 96%"}], "bulk_modulus_GPa": 60, "percent_change_of_axes_for_1_percent_of_volume": {"a": 0.1, "b": 0.34, "c": 0.56}}, "ground_state": {"method": "r²SCAN", "program": "our DFT code", "energy_above_hull_meV_per_atom": 0, "magnetic_order_without_4f_moments": "none"}, "notes_on_the_results": {"notes": ["If it's really a metal, free electrons largely hide the infrared lines.", "In its harmonic spectrum, by frozen waves, a mode at Γ or on the zone's boundary is too soft, beside the calculation's noise, to be sure of its frequency or that it's real."]}, "run_times": {"this_property": ["Our DFT code, r²SCAN relaxation in a fixed cell, 8 runs (5 atoms, 792 k-points): from 7 s (1 step) to 26 s (3 steps) on 16 vCPUs, summing to 2.0 min.", "Our DFT code, r²SCAN DFPT Γ-point phonons with their ground state, 3 runs (5 atoms, 792 k-points): 8.3 to 8.5 min each on 16 vCPUs (Intel Xeon), summing to 25 min.", "Together these used 7.3 vCPU-hours."]}}